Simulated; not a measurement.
{"formula": "Cd2SeS", "space_group": "P3m1", "property": "point defect", "of": {"defect": "interstitial Se"}, "method": {"name": "r²SCAN+rVV10 supercell at one k-point, searched from several starting structures in PBEsol, corrected for its size, and set against HSE06's band edges", "program": "VASP 6.6.1, with our DFT code for the band edges and the permittivity, and pydefect 0.10.1 for the correction", "known_error": "This sort of defect wasn't checked systematically, but donors' levels deeper than 0.1 eV were 0.4 eV from measured ones on average, and anion vacancies' 0.6 eV; formation energies were 0.5 eV off for Schottky and Frenkel pairs, nearly all in halides, and a like calculation of neutral oxygen vacancies was 0.8 eV off."}, "notes": ["Charges from +2 to −2 were calculated, in a supercell of 48 atoms whose images lie 10.9 Å apart. There, at one mean-value k-point, away from Γ, VASP relaxed 22 defect structures with PBEsol, and then, with r²SCAN+rVV10, the best at each charge that the defect held. A relaxation stops, often at its first step in the second functional, once it is predicted to gain under 4 meV more in the first or 8 meV in the second, and that gain is counted. One that runs out of steps may have up to 50 meV left. The size correction (after Kumagai and Oba) uses a static permittivity of 9.1 to 9.6 by axis.", "The remaining notes are on the crystal's structure and ground state.", "The gap in r²SCAN+rVV10 is typically 20 to 30% too narrow, by our tests."], "caution": "Some of these results are doubtful; see the notes after them.", "values": {"host_band_gap_eV": 1.73, "stable_charges": [2, 1, 0], "transition_levels": [{"charges": "+2/+1", "above_valence_band_eV": 0.13, "below_conduction_band_eV": 1.6}, {"charges": "+1/0", "above_valence_band_eV": 0.47, "below_conduction_band_eV": 1.27}], "formation_energy_with_fermi_level_at_valence_band_top_eV": {"+2": 0.94, "+1": 1.07, "0": 1.53, "-1": 3.98, "-2": 5.38}, "formation_energy_with_fermi_level_in_mid_gap_eV": 1.53, "growth_for_these_energies": {"favours_the_defect": "most", "chemical_potentials_from_elements_at_0_K_eV": {"Se": 0.0}, "in_equilibrium_with": ["the phases into which the crystal would decompose, in its place", "elemental Se"]}, "opposite_growth": {"chemical_potentials_from_elements_at_0_K_eV": {"Se": -1.45}, "in_equilibrium_with": ["the phases into which the crystal would decompose, in its place", "elemental Cd", "solid CdSe from the Materials Project"], "adds_to_formation_energy_eV": 1.45}, "unpaired_electrons": {"+2": 0, "+1": 1, "0": 0}, "capture_of_a_carrier": {"charge_before": 1, "captures": "electron", "zero_phonon_line_eV": 1.27, "relaxation_energy_eV": 0.4, "mean_phonon_energy_meV": 24, "huang_rhys_factor": null, "classical_barrier_to_nonradiative_capture_eV": 0.48, "emission_peak_if_radiative_eV": 0.87, "emission_width_at_300_K_eV": 0.35}}, "structure": {"cell": {"a": 4.227, "c": 6.896}, "sites": [["Cd", "1a", 0, 0, 0], ["Cd", "1b", "1/3", "2/3", 0.4787], ["Se", "1a", 0, 0, 0.6162], ["S", "1b", "1/3", "2/3", 0.111]], "relaxed_in": "r²SCAN+rVV10", "starting_structure": "a calculated one from the Materials Project"}, "ground_state": {"method": "r²SCAN+rVV10", "program": "our DFT code", "energy_above_hull_meV_per_atom": 7, "magnetic_order": "none"}, "notes_on_the_results": {"notes": ["Aligned by the mean electrostatic potential, HSE06's valence-band top lies 0.30 eV below r²SCAN+rVV10's, and its conduction-band bottom 0.25 eV above r²SCAN+rVV10's, whose gap is 1.18 eV with the supercell's settings. Unless it is said below, a deep level stays put while those edges move, so its depth changes by that edge's shift.", "No negative state was found to be stable in the gap (though the crossing (0/−2) lies only 0.19 eV inside the conduction band).", "At a charge of 0, it has 1 S at 2.21 Å and 2 Cd at 2.62 Å, and one S atom has moved 1.2 Å away from it. At a charge of +1, with one unpaired electron and 70% of the atoms' spin on one Se and one S, it has 1 S at 2.20 Å and 1 Cd at 2.66 Å, and one S atom has moved 1.1 Å away from it. At a charge of +2, it has 1 S at 2.24 Å and 1 Se at 2.41 Å, and one Cd atom has moved 1.0 Å away from it.", "At a charge of −2 it or the atoms near it can rearrange, but the best such structure that was found misses being stable by 0.38 eV where it comes nearest: it has 6 Cd at 2.71 to 2.79 Å and 3 S at 3.17 Å.", "These energies put the crystal 7 meV per atom above its competing phases of other formulas, which is within the functional's error, so it is taken as level with them, which narrows the chemical potentials' range or fixes them.", "At a charge of +1 the defect can capture an electron from the conduction-band bottom, which frees 1.27 eV. The atoms then move, by 12.0 amu^½ Å in mass-weighted distance, and give 0.40 eV to phonons, so the emission peaks at 0.87 eV. Of that relaxation, 0.11 eV is the correction for the cell's size, mostly for the ions' polarisation beyond it. The motion and its forces are only those within the cell. By the forces that set off that motion, the phonons' mean energy is 24 meV, and so the Huang–Rhys factor is 17. That makes the band 0.23 eV wide at half its height in the cold, and 0.35 eV at 300 K. The two states' parabolas cross 0.48 eV up, which is the classical barrier to capture without light. Any error in HSE06's gap passes into these energies. Stiff modes rule the phonons' mean energy, and far softer ones the atoms' motion, so that Huang–Rhys factor can't be trusted. In our tests in GaN, this method's emission peaks were 0.15 to 0.9 eV too low.", "That near the valence-band top, and at so high a charge, (+2/+1) may not lie in the gap at all, given the error of the correction for the cell's size.", "The level (+2/+1) lies inside r²SCAN's own valence band, and would leave the gap if it moved with that edge to HSE06's. Each charge's spin was chosen at a k-point that splits degenerate levels, and in PBEsol unless another came close there, so a higher one may be the true one. Only its likeliest places were calculated, so a lower one may have been missed. Only the nearest neighbours are listed, so longer bonds may be left out."]}, "run_times": {"this_property": ["Our DFT code, r²SCAN single point, 2 runs (4 atoms): 7 s (144 k-points) and 11 s (450 k-points) on 4 vCPUs (AMD EPYC).", "Our DFT code, r²SCAN single point with band energies, 3 runs (4 atoms): from 7 s (144 k-points, bands at 3 k-points) to 11 s (240 k-points, bands at 4 k-points) on 4 vCPUs (AMD EPYC), summing to 28 s.", "Our DFT code, HSE06 single point (4 atoms, 196 k-points): 14 s on 16 vCPUs (AMD EPYC).", "Our DFT code, r²SCAN DFPT Γ-point phonons, permittivity and Born charges with their ground state (4 atoms, 243 k-points, further k-points of its own for the field's response): 39 s on 16 vCPUs (AMD EPYC).", "pydefect, finite-size charge corrections, 19 runs: 2 to 4 s each on 4 vCPUs (AMD EPYC), summing to 61 s.", "Its runs, timed or not, include those on the perfect crystal, and any on an element, but not those behind its hull of competing phases."]}}